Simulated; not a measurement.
{"material": "amorphous Sb₄₀Se₅₅S₅", "nominal_atomic_percent": {"S": 5.0, "Sb": 40.0, "Se": 55.0}, "how_its_cells_were_made": "A learned potential (a NEP) cooled 6 melts of about 100 atoms (starting temperature 1200 K) at 0.7 to 6.3 K/ps, under 0.3 GPa, and another, PET-MAD, annealed them. VASP, in r²SCAN+rVV10 without spin, then relaxed each glass's atoms and volume at 0 K. The melts were cooled under a load, which was chosen to bring six trial glasses near their measured densities. So fast a quench leaves more disorder than a real glass has, and the composition may really crystallise or unmix.", "cell": "Number 1 of 6. One cell's values scatter about the glass's.", "atoms_in_the_cell": {"S": 5, "Sb": 40, "Se": 55}, "structure": {"method": "A learned potential's quench, last relaxed in r²SCAN+rVV10 by our DFT code.", "cubic_cell_side_angstrom": 14.546, "positions_angstrom": {"S": [[9.64, 0.68, 14.44], [5.18, 1.17, 7.93], [8.78, 10.18, 7.59], [7.25, 11.14, 4.04], [0.04, 11.42, 7.44]], "Sb": [[10.08, 1.14, 5.22], [2.16, 0.48, 11.08], [7.03, 5.65, 9.23], [7.49, 2.08, 7.58], [4.37, 14.35, 4.87], [2.02, 10.85, 2.55], [5.74, 8.9, 12.08], [10.21, 11.38, 9.21], [0.58, 3.52, 14.05], [4.05, 3.74, 7.56], [12.66, 7.8, 0.3], [9.01, 14.36, 12.22], [12.4, 10.44, 6.3], [14.04, 10.89, 9.88], [0.34, 5.89, 6.93], [1.88, 9.64, 7.26], [1.12, 1.65, 4.9], [12.74, 14.2, 2.36], [3.32, 6.54, 9.97], [7.4, 14.51, 2.27], [4.87, 12.96, 13.23], [4.79, 7.69, 2.34], [10.08, 10.77, 13.38], [6.33, 9.41, 5.54], [7.16, 2.96, 14.14], [12.38, 10.35, 2.39], [8.06, 12.34, 6.62], [14.23, 6.48, 11.57], [8.62, 9.75, 2.49], [0.38, 0.17, 8.01], [10.74, 4.41, 7.74], [13.46, 2.85, 10.04], [1.34, 14.3, 0.46], [12.81, 3.87, 4.44], [5.47, 13.57, 9.31], [11.31, 2.42, 13.93], [2.18, 9.4, 13.91], [3.92, 3.86, 1.58], [9.81, 5.47, 2.03], [9.79, 7.32, 11.08]], "Se": [[1.21, 8.92, 9.69], [1.64, 8.34, 1.76], [7.03, 2.55, 2.12], [0.18, 11.6, 0.89], [12.04, 9.39, 9.2], [3.71, 7.45, 13.03], [5.52, 4.96, 14.34], [12.22, 5.93, 6.04], [6.39, 4.19, 6.46], [13.92, 0.06, 10.42], [9.35, 7.06, 8.56], [1.92, 13.58, 4.73], [5.49, 11.66, 6.8], [0.09, 1.91, 2.55], [10.97, 2.1, 11.45], [10.84, 12.28, 1.68], [1.3, 4.44, 11.67], [5.13, 0.48, 11.49], [4.4, 5.49, 3.58], [7.58, 12.6, 13.68], [4.51, 11.19, 11.37], [12.66, 5.57, 13.39], [12.37, 5.05, 2.14], [1.26, 2.58, 8.51], [7.5, 6.2, 11.79], [10.59, 9.21, 4.09], [13.79, 11.44, 4.26], [3.3, 6.41, 7.28], [4.66, 4.28, 10.17], [2.59, 1.88, 13.84], [8.13, 13.74, 9.01], [10.77, 1.4, 2.74], [7.37, 7.58, 3.25], [9.37, 4.43, 14.14], [7.54, 0.49, 4.84], [1.86, 13.01, 12.74], [2.44, 13.35, 9.0], [12.17, 2.18, 7.83], [11.11, 12.77, 12.11], [3.58, 2.36, 4.65], [8.76, 9.76, 11.23], [0.32, 8.25, 5.76], [8.22, 3.33, 9.74], [4.86, 13.89, 2.34], [11.46, 12.72, 7.12], [12.87, 5.68, 9.56], [4.0, 10.77, 0.66], [10.07, 7.64, 0.56], [4.02, 9.09, 4.42], [9.61, 3.7, 5.34], [5.23, 8.31, 9.58], [1.79, 5.26, 0.93], [12.44, 9.52, 12.91], [13.33, 0.07, 14.36], [0.78, 4.71, 4.6]]}}, "density": {"method": "The volume that VASP's r²SCAN+rVV10 gave after the learned potential's quench.", "known_error": "It was about 4% under the measured density in 32 chalcogenide glasses and films.", "g_per_cm3": 5.06}, "thermal_conductivity": {"method": "Calculated by the harmonic theory of Allen and Feldman, in r²SCAN+rVV10 without spin, by our plane-wave PAW DFT code. That relaxed the cell's atoms again at its volume, to 0.003 eV/Å, and found its force constants by perturbation theory, at 300 eV and Γ. They were interpolated to 4×4×4 wavevectors, with the long-ranged forces of the Born charges. A mode's diffusivity sums its couplings to the others by the heat flux, and we gave that sum's delta function a Gaussian's standard deviation of 0.34 meV, which is four spacings of the lower half of the modes. The modes have Bose–Einstein statistics, and the structure is frozen at every temperature. Anharmonicity, the long free paths of sound waves, any electrons' heat and a film's interfaces are left out.", "known_error": "It usually reads low, and it failed its check on changes. For about 35 chalcogenide glasses and films at room temperature, it gave a median of about 0.75 of the measured value, and 0.6 to 1.15 for eight in ten. Most bulk selenides read about 0.7, as did Ge₂Sb₂Te₅, the best-measured film, while one laboratory's films and two Te-rich glasses mostly read high. It followed the changes among bulk Ge–Ga–Se glasses, but among like tellurides it did worse than assuming none. Other temperatures are unchecked, and many such glasses soften or crystallise below 600 K.", "cautions": ["Some of these results are doubtful; see the notes after them."], "at_300_k_w_per_m_k": 0.202, "along_x_y_and_z_at_300_k_w_per_m_k": [0.221, 0.206, 0.178], "by_temperature_w_per_m_k": {"100 K": 0.179, "150 K": 0.192, "200 K": 0.198, "250 K": 0.2, "300 K": 0.202, "400 K": 0.203, "500 K": 0.204, "600 K": 0.204}, "notes_on_the_results": {"cautions": ["In this cell, some interpolated modes away from Γ are imaginary, and are left out."]}}, "dielectric_response": {"method": "Perturbation theory in r²SCAN+rVV10 by our DFT code, on one shifted k-point, with the ions' part from the harmonic modes at Γ. One soft mode can dominate that part in a cell.", "known_error": "These weren't checked against measurements, and defect levels in a quenched cell's gap can inflate them. In 99 chalcogenide cells the electronic constant was a median 6% above that of a method in VASP, and the static one 9%.", "electronic_dielectric_constant": 10.8, "static_dielectric_constant": 42.4, "mean_born_charges_e": {"S": -2.33, "Sb": 3.47, "Se": -2.31}}, "notes_on_the_results": {"remarks": ["1 of the 6 melts showed Bragg peaks at first, and ended amorphous only when cooled again, faster."]}, "run_times": ["r²SCAN+rVV10 relaxation, perturbation theory with a field and Allen–Feldman sums in our DFT code (100 atoms): 1,159 s on 16 vCPUs (AMD EPYC)."]}